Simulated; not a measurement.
{"formula": "Ca2EuIrO6", "space_group": "R-3", "property": "Bader charges", "method": {"name": "r²SCAN, with Bader's analysis of the density", "program": "our DFT code", "known_error": "In our tests on over 100 crystals, our DFT code's and VASP's mean charges of an element differed by 0.01 e in the median, and by about 0.3 e at most, in perchlorates, where our DFT code's match a calculation with all the electrons."}, "notes": ["A Bader charge is not an oxidation state: in a salt it's usually smaller, and in an alloy it also counts how the atoms share the space.", "Our own script averages the atoms' charges, and gives any maximum of the density on a bond between two like atoms of a non-metal or metalloid to those atoms.", "Electrons between the atoms, as in an electride, count as an atom's unless the density has a maximum there.", "The values leave out spin–orbit coupling.", "The remaining notes are on the crystal's structure and ground state.", "r²SCAN can make the volume of a compound of divalent Eu 5% too small. It also binds trivalent Eu too weakly, by about 0.6 eV for each Eu atom beyond its usual error, in our test against measurement.", "The magnetic orders were compared without spin–orbit coupling, which is strong on Ir, and can change which is lowest.", "r²SCAN can give a metal moments that are too large, or that the real one lacks, and can choose the wrong order."], "caution": "The crystal's structure or ground state is in some doubt; see the notes after the results.", "values": {"mean_charges_e": {"Ca": 1.6, "Eu": 1.95, "Ir": 2.1, "O": -1.21}, "mean_basin_volumes_Å3": {"Ca": 12.4, "Eu": 15.4, "Ir": 11.1, "O": 13.8}}, "structure": {"cell": {"a": 5.832, "c": 13.687}, "sites": [["Ca", "6c", 0, 0, 0.2739], ["Eu", "3a", 0, 0, 0], ["Ir", "3b", 0, 0, 0.5], ["O", "18f", 0.0401, 0.2909, 0.5834]], "relaxed_in": "r²SCAN", "starting_structure": "a calculated one, made by putting other elements into a structure from the Materials Project or the Crystallography Open Database and relaxing it with the learned potential PET-OMat"}, "ground_state": {"method": "r²SCAN", "program": "our DFT code", "energy_above_hull_meV_per_atom": 61, "magnetic_order": "ferrimagnetic"}, "notes_on_the_results": {"notes": ["The remaining notes are on the crystal's structure and ground state.", "Its Eu has a moment of about 6 μB, which marks it as trivalent, or nearly so. The real trivalent ion has no moment in its ground state, since its orbital moment, which is left out here, cancels its spin. r²SCAN also puts its one empty majority-spin 4f level at or just above the Fermi level, which closes any real gap or makes it far too narrow.", "r²SCAN puts europium's filled 4f states too high, which often closes a gap, and then makes its magnetic order unreliable. In that functional the crystal's electrons nearly fill whole bands, so the real one may well be a semiconductor."]}, "run_times": {"this_property": ["Our DFT code, r²SCAN single point with Bader charges (10 atoms, 9×9×9 k-mesh, spin-polarised): 21 s on 16 vCPUs (AMD EPYC)."]}}